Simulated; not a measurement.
{"title": "Diffusion of La through RuAl, by Al vacancies", "series": ["Guests in RuAl, on the Al site", "La in intermetallic compounds, on a host atom's site"], "method": "Plane-wave PAW DFT in our DFT code, in a neutral periodic cell of the ideal crystal, of fixed size, at 0 K, with no zero-point energy or spin–orbit coupling. The learned potentials PET-MAD-S 1.6 and PET-OMat-S 1.0 proposed starting structures, and give none of the values. r²SCAN relaxed them with quicker settings: a 2×2×2 k-mesh, a smearing of 0.2 eV, coarser grids, larger cores for a host's late metals, and plane waves that fade out around 390 eV. r²SCAN's energies are single points at those structures, on a 5×5×5 mesh (interpolated from a coarser one) with that cutoff at 450 eV and a search for lower electronic and magnetic states, and are extrapolated from a smearing of 0.1 eV to none. PBEsol, RPBE and optB86b-vdW gave single points on the coarse mesh, with spin only where r²SCAN has moments and with those structures stretched to each one's own lattice, and take r²SCAN's correction for the mesh.", "search": "As the barrier was high, each potential led a search of its own. In the one that is kept, the potential found 10 forms and tried 51 paths between them. Over both, r²SCAN made 33 relaxations, screened the saddles that could matter by single points, and made 12 climbing-image elastic bands, from bent starts. No saddle's vibrations were calculated. The search allows one vacancy, within 5.4 Å of the guest, and at most one host atom on a wrong site, so it leaves out clusters of vacancies. This is diffusion through the perfect lattice, while in a real film grain boundaries are often much faster.", "definitions": "The migration barrier is the highest saddle of the lowest path found on which the guest can travel without end, over the defect's lowest form. The pair has to travel as a whole, so the vacancy must also get round the guest, or leave it and come back. A binding energy is positive where the two attract. The activation energies are the highest saddle over the lone guest on its site, with and without the cost of making the vacancy, and hold at low temperature while few guests are paired. But where a vacancy costs less than the binding energy, most guests on these sites are paired in equilibrium, so the one with equilibrium vacancies counts from the pair, and equals the migration barrier. Clusters aren't allowed for. A guest that prefers another sort of site has to pay that difference too. A removed host atom goes to a reservoir at either of two limits. Each is where the host meets that pure element (hexagonal close-packed Ru; face-centred cubic Al) or, if that comes first, where the other element's vacancies cost nothing. Each method has its own limits, which are named as in r²SCAN. These are outer bounds, which ignore antisites, the host's other compounds and any that the guest would form. A relaxation volume is by how much the defect would swell a free crystal, and directions are on the conventional cell's three axes.", "known_errors": "Against measurements, the main method's activation energies with equilibrium vacancies, taken at a pure element's chemical potential or midway between the two and not at these records' narrower limits, were 51% off on average (2.25 eV, and at worst 101% too high, for Mo in MoSi₂) for 10 cases in TiC, ZrC, NbC, NiAl, MoSi₂, TiSi₂, CoSi₂ and TiN, and 9 were too high. That misses our mark for the values. The other functionals erred alike. The cell's size and the search's limits explain a part. The rest, which wasn't tested, is probably that real samples are off stoichiometry, and diffuse by clusters of defects or along boundaries. So diffusion in a real film may be many decades faster. The barrier wasn't checked apart from the other terms. In tests, a final mesh 1.6 times as dense moved 9 barriers by 0.01 eV on average (0.4% of their size, and 0.03 eV at most), and 21 vacancies' formation energies by 0.03 eV on average (1.4% of their size, and 0.13 eV at most). Cells of twice the size moved 14 barriers by 0.09 eV on average (3.0% of their size, and 0.39 eV at most), and 12 vacancies' formation energies by 0.07 eV on average (2.3% of their size, and 0.29 eV at most). VASP in our DFT code's place moved 7 barriers by 0.01 eV on average (0.3% of their size, and 0.02 eV at most), and 4 vacancies' formation energies by 0.01 eV on average (0.3% of their size, and 0.02 eV at most). The search can miss a lower path or form. Of 53 routes that a test searched again, twice as hard and with other potentials, 4 ended with a saddle or a resting form over 0.1 eV lower, and 2 with one that much higher, by up to 23% of the barrier. Binding energies are less sure in proportion. The denser mesh moved 7 of them by 0.03 eV on average (9% of their size, and 0.06 eV at most), and the larger cells moved 10 by 0.04 eV (10%, and 0.14 eV at most).", "doubts": ["Some of these results are doubtful; see the notes after them."], "host": {"name": "RuAl", "structure": "CsCl type", "space_group": "Pm-3m (221)", "r²SCAN lattice constants, Å": [2.983, 2.983, 2.983], "r²SCAN bulk modulus, GPa": 220, "supercell": "108 sites, at least 12.66 Å from their images", "formation energy, eV per atom": {"r²SCAN": -0.71, "PBEsol": -0.63, "RPBE": -0.63, "optB86b-vdW": -0.63}, "r²SCAN mean Bader charges, e": {"Ru": -2.12, "Al": 2.12}, "r²SCAN chemical potentials, in eV from the pure elements'": {"Ru-rich": {"Ru": 0.0, "Al": -1.42}, "Al-rich": {"Ru": -1.42, "Al": 0.0}}}, "values": {"migration barrier, eV": {"r²SCAN": 3.96, "PBEsol": 3.75, "RPBE": 3.49, "optB86b-vdW": 3.53}, "vacancy's formation energy, eV": {"against pure Al": {"r²SCAN": 3.77, "PBEsol": 3.79, "RPBE": 3.54, "optB86b-vdW": 3.7}, "Ru-rich": {"r²SCAN": 2.35, "PBEsol": 2.54, "RPBE": 2.27, "optB86b-vdW": 2.45}, "Al-rich": {"r²SCAN": 3.77, "PBEsol": 3.79, "RPBE": 3.54, "optB86b-vdW": 3.7}}, "activation energy with equilibrium vacancies, eV": {"Ru-rich": {"r²SCAN": 5.29, "PBEsol": 5.38, "RPBE": 4.79, "optB86b-vdW": 5.04}, "Al-rich": {"r²SCAN": 6.71, "PBEsol": 6.63, "RPBE": 6.06, "optB86b-vdW": 6.3}}, "the lone vacancy": "It rebuilds itself, which gains 0.94 eV in r²SCAN with the quicker settings. Empty or shared site: Ru. An atom of Ru stands on a site of Al.", "binding energy of the lowest pair, eV": {"r²SCAN": 1.02, "PBEsol": 0.91, "RPBE": 0.97, "optB86b-vdW": 0.94}, "activation energy at a fixed concentration of vacancies, eV": {"r²SCAN": 2.94, "PBEsol": 2.84, "RPBE": 2.52, "optB86b-vdW": 2.6}, "the path's highest hop that moves the guest": {"in which": "the guest moves 2.39 Å", "its top over the lowest pair, eV": {"r²SCAN": 1.82, "PBEsol": 1.84, "RPBE": 1.64, "optB86b-vdW": 1.72}}, "directions": "That barrier is for travel in all three dimensions.", "agreement": "r²SCAN, PBEsol, RPBE and optB86b-vdW put the migration barrier from 3.49 to 3.96 eV, a spread of 12% of r²SCAN's value."}, "rates": {"about": "Each is log₁₀ of a rate in s⁻¹, as ν exp(−E/kT) with that functional's energy. ν is 7.1 THz, the frequency in a sine-shaped well of the limiting hop's r²SCAN height, length and mass. That leaves out the entropy and the number of equivalent hops, which can add two or more decades, and an error of 0.1 eV is 0.75 decades at 400 °C.", "one pair's passages over the highest saddle": {"100 °C": {"r²SCAN": -40.6, "PBEsol": -37.7, "RPBE": -34.3, "optB86b-vdW": -34.9}, "400 °C": {"r²SCAN": -16.8, "PBEsol": -15.2, "RPBE": -13.3, "optB86b-vdW": -13.6}, "800 °C": {"r²SCAN": -5.7, "PBEsol": -4.7, "RPBE": -3.5, "optB86b-vdW": -3.8}}}, "the lowest form, in r²SCAN": {"form": "The guest is on a site of Al, 0.45 Å from its centre. Empty or shared site: Ru (2.1 Å from the guest). An atom of Ru (4.5 Å from the guest) stands on a site of Al.", "guest's nearest atoms' distances, Å": {"Ru": [2.53, 2.53, 2.54, 2.78, 2.79, 2.79, 3.05], "Al": [2.96, 2.96, 2.97, 3.28, 3.28, 3.28]}, "guest's Bader charge, e": 0.84, "guest's Bader volume, Å³": 17.8, "guest's moment, μB": 0.0, "relaxation volume, Å³": 10.7, "atoms around the guest (x y z from it, Å)": "Ru 1.79 1.27 1.27; Ru -1.27 -1.79 1.27; Ru -1.27 1.27 -1.80; Ru 1.75 -1.75 1.27; Ru 1.75 1.27 -1.75; Ru -1.27 -1.75 -1.75; Al -2.93 -0.33 -0.33; Al 0.33 2.93 -0.33; Al 0.34 -0.34 2.93; Ru 1.76 -1.76 -1.76; Al 3.26 -0.27 -0.27; Al 0.27 -3.26 -0.27; Al 0.27 -0.27 -3.26"}, "the highest saddle, in r²SCAN": {"on a hop in which": "an atom of Al moves 3.05 Å", "that atom's nearest atoms' distances, Å": {"Ru": [2.3, 2.3, 2.35, 2.35]}, "guest's nearest atoms' distances, Å": {"Ru": [2.56, 2.56, 2.63, 2.63, 2.7, 2.7, 2.73, 2.73], "Al": [3.07, 3.1, 3.11, 3.11, 3.17, 3.27]}, "guest's Bader charge, e": 0.76, "guest's Bader volume, Å³": 16.1, "guest's moment, μB": 0.0, "relaxation volume, Å³": 13.3, "atoms around the guest (x y z from it, Å)": "Ru -1.54 -1.41 -1.49; Ru 1.54 -1.41 -1.49; Ru -1.67 -1.27 1.59; Ru 1.67 -1.27 1.59; Ru -1.51 1.65 -1.51; Ru 1.51 1.65 -1.51; Ru -1.52 1.65 1.54; Ru 1.52 1.65 1.54; Al 0.00 0.13 -3.07; Al 0.00 0.18 3.10; Al -3.10 0.17 -0.01; Al 3.11 0.17 -0.01; Al 0.00 3.17 0.03; Al 0.00 -2.92 1.47"}, "path": {"about": "Energies here are r²SCAN's with the quicker settings, over form A, which is the lowest with the final ones. These hops can be repeated without end, and each round advances the guest by 2.11 Å along [0 1 1] on average.", "forms": {"A": {"energy, eV": 0.0, "form": "The guest is on a site of Al, 0.45 Å from its centre. Empty or shared site: Ru (2.1 Å from the guest). An atom of Ru (4.5 Å from the guest) stands on a site of Al."}, "B": {"energy, eV": 0.12, "form": "The guest is on a site of Al, 0.41 Å from its centre. Empty or shared site: Ru (2.2 Å from the guest). An atom of Ru (3.7 Å from the guest) stands on a site of Al."}, "C": {"energy, eV": 1.79, "form": "The guest is on a site of Al, 0.04 Å from its centre. Empty site: Al (4.2 Å from the guest)."}, "D": {"energy, eV": 1.36, "form": "The guest is on a site of Al, 0.29 Å from its centre. Empty site: Al (2.7 Å from the guest)."}}, "hops": [{"from": "B", "to": "C", "in which": "an atom of Ru moves 2.23 Å", "top, eV": 2.1}, {"from": "C", "to": "D", "in which": "an atom of Al moves 3.05 Å", "top, eV": 3.98}, {"from": "D", "to": "D", "in which": "the guest moves 2.39 Å", "top, eV": 1.85}, {"from": "D", "to": "C", "in which": "an atom of Al moves 3.05 Å", "top, eV": 3.98}, {"from": "C", "to": "B", "in which": "an atom of Ru moves 2.23 Å", "top, eV": 2.1}]}, "notes_on_the_results": {"doubts": ["The final run for the lowest pair fell 0.05 eV into another electronic or magnetic state, and the atoms weren't relaxed again.", "A host atom's hop limits the path, and atoms can take wrong sites well under its top. Cycles with two host atoms on wrong sites weren't tried, so the barrier is an upper bound.", "The final run for the lone vacancy fell 0.07 eV into another electronic or magnetic state, and the atoms weren't relaxed again."]}, "run_times": ["r²SCAN relaxation of the perfect supercell, in our DFT code (108 atoms): 33 s on 16 vCPUs (AMD EPYC).", "r²SCAN single points at the full cutoff, on the fine mesh with a search for lower electronic states, and on the coarse mesh, in our DFT code, 6 runs (107 to 108 atoms): 963 to 3,817 s each on 16 vCPUs (AMD EPYC, Intel Xeon).", "single points in PBEsol, RPBE, optB86b-vdW, in our DFT code, 4 runs (107 to 108 atoms): 70 to 4,523 s each on 8 vCPUs (AMD EPYC, Intel Xeon).", "relaxations of a reference crystal or molecule in each functional, in our DFT code, 8 runs (1 to 4 atoms): 5 to 47 s each on 8 vCPUs (AMD EPYC).", "a search for forms and paths with the learned potential PET-MAD-S 1.6, which only proposes structures (107 atoms): 1,896 s on 8 vCPUs (Intel Xeon).", "a stretch of the search for the lowest path, which is many r²SCAN relaxations and elastic bands, in our DFT code, 2 runs (107 atoms): 861 to 2,024 s each on 16 vCPUs (AMD EPYC, Intel Xeon).", "a search for forms and paths with the learned potential PET-OMat-S 1.0, which only proposes structures (107 atoms): 513 s on 8 vCPUs (AMD EPYC).", "a search for single sites' forms with the learned potential PET-MAD-S 1.6, which only proposes structures, 2 runs (107 to 108 atoms): 49 to 123 s each on 4 vCPUs (Intel Xeon).", "r²SCAN relaxations of one site, in our DFT code, 2 runs (107 to 108 atoms): 58 to 65 s each on 8 vCPUs (AMD EPYC, Intel Xeon)."]}